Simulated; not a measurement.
{"formula": "C14H24Cl2N4O10", "space_group": "P-1", "property": "band gap under pressure", "method": {"name": "r²SCAN+rVV10, from cells of slightly less and more volume with the shape and atoms relaxed, at 0 K", "program": "dft", "known_error": "In our tests of r²SCAN on nine mostly stiff crystals without moments, the gap's dE/d ln V was on average 1.0 eV from the measured one and its dE/dP 7 meV per GPa, though a soft crystal's error per GPa can be many times that."}, "notes": ["Its molecules, chains or layers are only weakly bound to one another, so the modulus, and any slope per GPa, is rough.", "The remaining notes are on the crystal's structure and ground state.", "In a crystal of molecules, the gap in r²SCAN+rVV10 was typically 35 to 45% narrower than by G₀W₀ in our tests."], "caution": "Some of these results are doubtful; see the notes after them.", "structure": {"cell": {"a": 7.619, "b": 8.233, "c": 8.966, "alpha": 112.52, "beta": 105.98, "gamma": 94.65}, "sites": [["C", "2i", 0.0346, 0.4457, 0.229], ["C", "2i", 0.0765, 0.7485, 0.071], ["C", "2i", 0.1062, 0.236, 0.9417], ["C", "2i", 0.1134, 0.6409, 0.9245], ["C", "2i", 0.2133, 0.4246, 0.2295], ["C", "2i", 0.3083, 0.6183, 0.9318], ["C", "2i", 0.4404, 0.9384, 0.0201], ["H", "2i", -0.0133, 0.4695, 0.6533], ["H", "2i", 0.0601, 0.8482, 0.5964], ["H", "2i", 0.1401, 0.1529, 0.8302], ["H", "2i", 0.1871, 0.8182, 0.1934], ["H", "2i", 0.2488, 0.8748, 0.5678], ["H", "2i", 0.332, 0.4906, 0.3462], ["H", "2i", 0.3076, 0.486, 0.8389], ["H", "2i", 0.3072, 0.9777, 0.0204], ["H", "2i", 0.3254, 0.7452, 0.7714], ["H", "2i", 0.3927, 0.6391, 0.0599], ["H", "2i", 0.4633, 0.2827, 0.1153], ["H", "2i", 0.5106, 0.9407, 0.1447], ["O", "2i", 0.1669, 0.0728, 0.438], ["O", "2i", 0.1834, 0.82, 0.6206], ["O", "2i", 0.2924, 0.386, 0.5651], ["O", "2i", 0.4297, 0.1849, 0.3851], ["O", "2i", 0.4603, 0.1927, 0.658], ["N", "2i", 0.2488, 0.322, 0.0887], ["N", "2i", 0.404, 0.7514, 0.8887], ["Cl", "2i", 0.3387, 0.21, 0.5114]], "relaxed_in": "r²SCAN+rVV10", "starting_structure": "a measured one from the Crystallography Open Database"}, "values": {"gap_slope_with_pressure_meV_per_GPa": -52.3, "gap_slope_with_log_volume_eV": 0.92, "least_direct_gap_slope_with_log_volume_eV": 1.14, "hydrostatic_bulk_modulus_GPa": 17.7}, "ground_state": {"method": "r²SCAN+rVV10", "program": "dft", "energy_above_hull_meV_per_atom": 491, "band_gap_eV": 4.39, "magnetic_order": "none"}, "notes_on_the_results": {"notes": ["With 2% less and more volume (steps of 0.02 in ln V), and the shape and atoms relaxed, the pressure changes by +0.38 and −0.33 GPa, which is a bulk modulus of 17.7 GPa. Each 1% of volume changes a by 0.03%, b by 0.88% and c by 0.00%, and the angles too.", "The r²SCAN+rVV10 gap changes by −17 meV when squeezed and by +20 meV when stretched, so dE/d ln V is 0.92 eV and dE/dP is −52.3 meV per GPa.", "The least direct gap changes by −23 meV when squeezed and by +23 meV when stretched, so its dE/d ln V is 1.14 eV and its dE/dP is −64.3 meV per GPa.", "A slope of under 1 eV in the volume is within the method's error, so even its sign is unsure.", "The remaining notes are on the crystal's structure and ground state.", "Its volume ends 6% smaller than in the measured structure from which it began. The calculation leaves out thermal and zero-point expansion."]}, "run_times": {"this_property": ["r²SCAN+rVV10 relaxation in a fixed cell, 11 runs (54 atoms, 96 k-points): from 30 s (7 steps) to 3.4 min (10 steps) on 16 vCPUs, summing to 22 min.", "r²SCAN+rVV10 single point with band energies, 3 runs (54 atoms, 3×3×3 k-mesh): from 25 s (bands at 52 k-points) to 36 s (bands at 79 k-points) on 16 vCPUs (Intel Xeon), summing to 86 s.", "Together these used 6.1 vCPU-hours."]}}